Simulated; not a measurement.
{"material": "amorphous SiO₂/largely crystalline HfO₂ with an oxide layer of 50% Sc and 50% V", "family": "dipole layers between amorphous silica and largely crystalline hafnia", "design": {"dopant": "Sc", "codopant": "V", "share": 50}, "added_cations_1e14_per_cm2": {"Sc": 3.63, "V": 3.63}, "method": "Learned potentials made this structure. NEP89 quenched the two films, and PET-MAD relaxed them, and then, with every mass set to 25 u, melted the middle of the stack at 5000 K, held it at 3200 K for 4.5 ps, cooled it to 1400 K in 9 ps and then to 100 K, and relaxed it. r²SCAN at 500 eV (PAW, Γ point, dipole correction) then relaxed it for up to 12 steps, towards 0.12 eV/Å. Atoms tagged 0 stayed where the potentials put them, and those tagged 2 moved as one body. The undoped stacks' and crystalline oxides' values were calculated beforehand in the DFT code, with the same PAW files. A threshold shift is the vacuum step of a blank, which is the same stack with a layer of HfO₂, less this stack's.", "check_against_measurements": "This method missed its check: for six elements, differences between mean shifts were 0.32 V off, where 0.25 was allowed and predicting no change gives 0.44. That supports a large change's direction, and not its size. The other quantities are unchecked. Measured with Sc alone, in other stacks: −0.05 V for a whole film of its oxide, with fixed charge taken out (Adachi et al., ECS Transactions 11(4), 157, 2007). No measured shift was compared for V.", "limits": "There is no silicon channel, gate metal or fixed charge, and the layer was put at the interface by hand. The potentials have no explicit long-range electrostatics. PET-MAD's energies favour large dipoles more than r²SCAN's do, so it probably exaggerates differences between layers. The slab's free faces can set its gap. The melt's height is fixed by an assumed volume for each oxide, which the added thickness mostly repeats.", "note": "This is one small glass. Its step scatters from glass to glass by 0.6 to 1.2 V, depending on the layer, so only the mean of many is a prediction. A state's shares are as the DFT code divides it among the atoms, and another division would give other shares.", "zero_of_the_shifts": "The blank only adds HfO₂ to HfO₂, which should shift nothing, yet its vacuum step lies 0.26 ± 0.05 V from that of the stack with no layer, for an unknown cause. So the zero of these shifts is unsure by about that much, and those from the blank were mostly more negative than the measured ones. This layer's mean shift is negative from the blank and positive from the stack with no layer, so the calculation doesn't show which way it moves a threshold.", "threshold_shift_of_all_cells_V": {"mean": -0.174, "standard_error": 0.071, "cells": 126, "mean_from_the_stack_with_no_layer": 0.092}, "r2SCAN": {"vacuum_step_hafnia_less_silica_eV": -1.804, "slab_gap_eV": 1.895, "highest_filled_state_shares": {"O": 0.93, "Si": 0.01, "Hf": 0.04, "Sc": 0.01, "V": 0.01}, "lowest_empty_state_shares": {"O": 0.24, "Si": 0.01, "Hf": 0.01, "Sc": 0.0, "V": 0.74}, "threshold_shift_V": 0.013, "largest_force_left_eV_per_angstrom": 0.338, "dopants": {"Sc": {"effective_coordination_number": 4.09, "oxygen_bond_angstrom": 2.021, "share_of_its_oxygens_on_Si": 0.65, "share_of_its_oxygens_on_Hf": 0.12}, "V": {"effective_coordination_number": 3.8, "oxygen_bond_angstrom": 1.725, "share_of_its_oxygens_on_Si": 0.25, "share_of_its_oxygens_on_Hf": 0.44}}, "Si_O_Si_bridges": 43, "oxygens_on_one_Si": 11, "O_O_bonds": 0}, "structure_from_the_learned_potentials": {"cell_angstrom": [10.5, 10.5, 29.0], "elements": "O O Si O Si O Si O O O O Si O Si O O Si O O O O O O Si O O O O Si O O O Si Si Si O O Si O O Si O Si O O Si Si O O Si O Si Si O Si Si O O O O O O O O O O O Si O O Si Si Hf O O Hf O Hf Hf O O O O O O Hf O Hf O O O O O Hf Hf O Hf Hf O O Hf Hf O O Hf Hf Hf O O Hf O Hf O O O O O O Hf Hf O O O Hf O Hf O O O O O O O O O O O O Hf O O O Hf Hf O Sc O O O Sc O O O O O O V O V Sc O O V V Sc O O O", "tags": "111000110001001010101111110011110111101001001100010100001011100110110101222222112212222211212222122111211211212111222212121211211121111121121121111111111111111111111111", "positions_angstrom": [[9.326, 4.679, 9.432], [3.662, 5.938, 9.602], [0.53, 6.971, 11.212], [10.055, 2.446, 8.831], [4.059, 4.326, 5.881], [10.076, 6.903, 7.673], [4.172, 7.307, 10.339], [7.499, 2.881, 10.239], [9.13, 8.247, 5.794], [6.52, 6.773, 7.636], [8.006, 0.011, 5.726], [5.154, 0.777, 11.588], [5.602, 4.932, 5.815], [1.937, 6.441, 5.573], [0.937, 7.364, 9.65], [5.473, 0.71, 6.464], [5.726, 7.083, 12.968], [7.048, 4.171, 7.868], [7.158, 5.512, 10.346], [9.766, 10.467, 7.579], [8.928, 0.636, 10.141], [5.485, 7.925, 9.635], [1.942, 1.502, 9.999], [3.379, 1.721, 9.301], [2.492, 2.737, 12.357], [9.448, 6.616, 11.396], [3.003, 5.303, 5.035], [2.064, 6.485, 7.198], [7.949, 1.542, 11.084], [8.546, 5.304, 16.5], [3.807, 3.268, 9.529], [4.511, 6.944, 11.904], [3.913, 1.186, 6.308], [7.944, 6.85, 10.933], [7.723, 4.276, 9.426], [4.434, 10.082, 12.474], [0.826, 8.191, 12.25], [9.46, 9.825, 6.089], [6.038, 5.711, 13.731], [7.665, 1.368, 7.921], [1.809, 9.397, 5.831], [8.06, 7.868, 9.661], [6.841, 5.403, 6.813], [6.835, 9.361, 7.84], [7.064, 7.496, 12.141], [0.118, 3.721, 9.593], [6.793, 7.977, 8.695], [0.389, 10.054, 5.305], [3.007, 0.001, 5.598], [3.709, 2.471, 13.429], [3.948, 2.685, 5.589], [3.103, 4.602, 8.901], [1.074, 7.456, 8.034], [0.328, 6.162, 5.268], [9.141, 1.09, 8.595], [9.542, 6.713, 6.146], [3.624, 1.111, 14.37], [3.537, 4.511, 7.362], [4.448, 0.827, 10.131], [4.98, 2.15, 12.463], [1.479, 4.373, 9.033], [3.166, 1.264, 7.753], [1.465, 8.93, 7.393], [1.332, 5.66, 11.684], [3.115, 8.498, 10.356], [2.218, 7.992, 5.069], [8.573, 1.974, 12.489], [9.45, 1.765, 13.855], [8.254, 5.712, 6.033], [0.348, 3.139, 11.148], [6.946, 0.243, 6.97], [1.385, 1.864, 11.491], [9.864, 8.864, 23.528], [2.86, 2.367, 21.959], [8.109, 4.771, 23.954], [8.112, 0.957, 22.439], [9.858, 2.369, 21.956], [4.611, 0.957, 22.442], [4.414, 5.378, 18.496], [7.855, 8.951, 19.653], [2.86, 7.615, 21.942], [1.112, 10.009, 23.959], [2.598, 4.138, 18.74], [8.115, 10.013, 23.96], [9.862, 5.088, 22.14], [6.362, 8.866, 23.531], [6.36, 10.342, 22.15], [1.113, 6.203, 22.422], [7.645, 3.034, 17.855], [6.418, 5.924, 18.557], [4.608, 10.013, 23.965], [1.153, 1.657, 20.275], [9.867, 7.615, 21.94], [2.862, 3.62, 23.54], [6.361, 3.624, 23.535], [8.11, 2.327, 23.911], [3.007, 2.449, 19.773], [9.86, 3.622, 23.538], [9.863, 10.342, 22.144], [8.143, 6.498, 20.301], [1.113, 10.348, 18.113], [8.322, 5.113, 18.586], [4.613, 2.325, 23.916], [10.239, 4.09, 18.845], [6.326, 7.63, 19.792], [1.112, 0.956, 22.438], [9.778, 2.481, 19.871], [1.119, 6.495, 20.259], [1.112, 7.567, 23.898], [9.781, 7.955, 19.796], [1.112, 4.765, 23.956], [1.111, 5.504, 18.358], [8.014, 3.717, 20.141], [4.624, 8.971, 20.119], [6.362, 5.089, 22.134], [8.114, 7.573, 23.893], [6.357, 2.368, 21.955], [2.864, 5.086, 22.142], [2.739, 7.942, 19.856], [8.112, 6.206, 22.42], [7.081, 7.724, 15.936], [4.613, 4.77, 23.956], [8.201, 1.114, 20.235], [2.861, 8.864, 23.53], [9.817, 9.228, 18.158], [4.511, 10.254, 18.571], [1.107, 2.322, 23.912], [9.95, 1.24, 18.293], [4.863, 6.114, 16.444], [6.294, 0.749, 18.525], [6.364, 7.618, 21.941], [1.031, 9.085, 19.982], [5.983, 2.824, 15.723], [4.939, 3.571, 19.286], [9.952, 7.647, 15.356], [2.832, 6.637, 18.275], [4.615, 7.572, 23.893], [9.562, 0.218, 14.225], [6.47, 2.38, 19.783], [2.862, 10.34, 22.146], [8.626, 2.634, 15.033], [4.595, 1.208, 20.318], [4.612, 6.204, 22.421], [8.298, 0.032, 18.364], [2.559, 9.166, 14.105], [0.326, 9.322, 14.626], [2.824, 9.18, 18.24], [0.867, 5.472, 16.373], [2.939, 1.164, 18.28], [0.949, 4.32, 13.05], [6.709, 0.544, 11.373], [3.682, 3.816, 14.286], [5.589, 8.446, 17.889], [9.81, 6.574, 18.372], [1.063, 10.11, 16.239], [0.32, 2.57, 13.711], [9.887, 5.966, 15.585], [4.517, 6.394, 20.246], [7.49, 2.277, 16.266], [5.287, 4.622, 15.074], [4.632, 9.658, 15.965], [5.192, 8.152, 14.169], [5.544, 7.842, 16.176], [4.031, 9.885, 14.345], [2.34, 9.36, 11.887], [7.699, 0.608, 16.458], [10.011, 5.275, 14.057], [1.159, 0.444, 12.146]]}, "structure_after_r2SCAN": {"cell_angstrom": [10.5, 10.5, 29.0], "elements": "O O Si O Si O Si O O O O Si O Si O O Si O O O O O O Si O O O O Si O O O Si Si Si O O Si O O Si O Si O O Si Si O O Si O Si Si O Si Si O O O O O O O O O O O Si O O Si Si Hf O O Hf O Hf Hf O O O O O O Hf O Hf O O O O O Hf Hf O Hf Hf O O Hf Hf O O Hf Hf Hf O O Hf O Hf O O O O O O Hf Hf O O O Hf O Hf O O O O O O O O O O O O Hf O O O Hf Hf O Sc O O O Sc O O O O O O V O V Sc O O V V Sc O O O", "tags": "111000110001001010101111110011110111101001001100010100001011100110110101222222112212222211212222122111211211212111222212121211211121111121121121111111111111111111111111", "positions_angstrom": [[9.302, 4.668, 9.46], [3.644, 5.917, 9.575], [0.529, 6.953, 11.187], [10.055, 2.446, 8.831], [4.059, 4.326, 5.881], [10.076, 6.903, 7.673], [4.113, 7.349, 10.185], [7.423, 2.87, 10.173], [9.13, 8.247, 5.794], [6.52, 6.773, 7.636], [8.006, 0.011, 5.726], [5.175, 0.82, 11.516], [5.602, 4.932, 5.815], [1.937, 6.441, 5.573], [0.91, 7.35, 9.643], [5.473, 0.71, 6.464], [5.643, 7.168, 12.786], [7.048, 4.171, 7.868], [7.154, 5.513, 10.353], [9.766, 10.467, 7.579], [8.947, 0.649, 10.145], [5.503, 7.913, 9.629], [1.924, 1.254, 10.148], [3.264, 1.672, 9.33], [2.578, 2.607, 12.264], [9.446, 6.652, 11.431], [3.003, 5.303, 5.035], [2.064, 6.485, 7.198], [7.909, 1.559, 11.016], [8.61, 5.331, 16.198], [3.588, 3.244, 9.566], [4.342, 7.191, 11.812], [3.913, 1.186, 6.308], [7.953, 6.854, 10.903], [7.702, 4.281, 9.417], [4.415, 10.124, 12.353], [0.932, 8.175, 12.178], [9.46, 9.825, 6.089], [5.869, 5.722, 13.418], [7.665, 1.368, 7.921], [1.809, 9.397, 5.831], [8.086, 7.852, 9.623], [6.841, 5.403, 6.813], [6.835, 9.361, 7.84], [7.023, 7.559, 12.04], [0.114, 3.73, 9.571], [6.793, 7.977, 8.695], [0.389, 10.054, 5.305], [3.007, 0.001, 5.598], [3.75, 2.432, 13.37], [3.948, 2.685, 5.589], [3.027, 4.599, 8.872], [1.074, 7.456, 8.034], [0.328, 6.162, 5.268], [9.141, 1.09, 8.595], [9.542, 6.713, 6.146], [3.627, 1.1, 14.321], [3.537, 4.511, 7.362], [4.486, 0.894, 10.066], [5.063, 2.162, 12.447], [1.397, 4.453, 8.93], [3.166, 1.264, 7.753], [1.465, 8.93, 7.393], [1.368, 5.648, 11.615], [3.083, 8.552, 10.008], [2.218, 7.992, 5.069], [8.499, 2.098, 12.395], [9.461, 1.72, 13.646], [8.254, 5.712, 6.033], [0.459, 3.142, 11.076], [6.946, 0.243, 6.97], [1.282, 1.758, 11.666], [9.905, 8.981, 23.209], [2.901, 2.484, 21.64], [8.15, 4.888, 23.636], [8.154, 1.074, 22.121], [9.899, 2.486, 21.638], [4.652, 1.074, 22.124], [4.453, 5.452, 18.228], [7.914, 9.031, 19.364], [2.902, 7.732, 21.624], [1.153, 10.126, 23.641], [2.635, 4.231, 18.504], [8.156, 10.13, 23.642], [9.903, 5.205, 21.821], [6.404, 8.983, 23.213], [6.402, 10.459, 21.832], [1.155, 6.32, 22.104], [7.631, 3.104, 17.544], [6.468, 5.987, 18.283], [4.65, 10.13, 23.647], [1.192, 1.746, 19.975], [9.908, 7.732, 21.621], [2.904, 3.737, 23.222], [6.402, 3.741, 23.217], [8.151, 2.444, 23.593], [3.04, 2.494, 19.437], [9.901, 3.738, 23.22], [9.904, 10.459, 21.825], [8.201, 6.584, 19.989], [1.131, 10.383, 17.671], [8.368, 5.187, 18.284], [4.654, 2.442, 23.597], [10.278, 4.156, 18.521], [6.385, 7.706, 19.493], [1.153, 1.073, 22.12], [9.831, 2.546, 19.546], [1.152, 6.59, 19.948], [1.153, 7.684, 23.58], [9.828, 8.038, 19.468], [1.153, 4.882, 23.637], [1.156, 5.578, 18.068], [8.053, 3.783, 19.81], [4.642, 9.063, 19.761], [6.403, 5.206, 21.816], [8.156, 7.69, 23.575], [6.398, 2.485, 21.637], [2.905, 5.202, 21.823], [2.772, 8.047, 19.525], [8.154, 6.323, 22.102], [7.159, 7.67, 15.677], [4.654, 4.886, 23.638], [8.244, 1.195, 19.911], [2.903, 8.981, 23.212], [9.836, 9.284, 17.797], [4.538, 10.307, 18.176], [1.149, 2.439, 23.594], [9.985, 1.3, 17.963], [4.91, 6.147, 16.189], [6.33, 0.794, 18.227], [6.405, 7.735, 21.623], [1.064, 9.173, 19.621], [6.165, 2.894, 15.251], [4.981, 3.608, 18.883], [10.028, 7.592, 14.882], [2.875, 6.712, 17.972], [4.656, 7.689, 23.575], [9.42, 0.161, 13.935], [6.494, 2.438, 19.462], [2.903, 10.457, 21.828], [8.918, 2.656, 14.89], [4.633, 1.306, 20.001], [4.653, 6.321, 22.102], [8.335, 0.093, 18.059], [2.649, 9.089, 13.987], [0.353, 9.356, 14.121], [2.845, 9.238, 17.865], [0.957, 5.525, 16.078], [2.956, 1.23, 17.93], [1.169, 4.271, 12.921], [6.718, 0.512, 11.317], [3.609, 3.812, 14.178], [5.707, 8.488, 17.625], [9.86, 6.646, 18.053], [1.041, 10.159, 15.807], [0.414, 2.338, 13.295], [9.967, 5.946, 15.27], [4.57, 6.486, 19.948], [7.606, 2.365, 15.962], [5.285, 4.653, 14.83], [4.724, 9.707, 15.837], [5.229, 8.214, 14.031], [5.631, 7.856, 15.936], [4.057, 9.88, 14.228], [2.45, 9.352, 11.644], [7.703, 0.697, 16.155], [10.109, 5.072, 13.83], [1.177, 0.252, 12.248]]}, "run_times": ["melt and quench of 2 cells with the learned potential PET-MAD, 64 runs (168 atoms): 1,994 to 5,073 s each on 4 vCPUs (AMD EPYC, Intel Xeon).", "r²SCAN relaxation, 128 runs (168 atoms): 128 to 999 s each on 16 vCPUs (AMD EPYC, Intel Xeon).", "HSE06 single point, 4 runs (168 atoms): 721 to 1,553 s each on 16 vCPUs (AMD EPYC, Intel Xeon)."]}